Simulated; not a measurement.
{"formula": "LaRuPF", "space_group": "P4/nmm", "property": "electric field gradients and quadrupole couplings", "method": {"name": "r²SCAN", "program": "dft", "known_error": "In our tests on 74 crystals, none a known magnet or with a U, 83 quadrupole couplings lay typically 10% from the measured ones, but small ones can be far off, and in four salts with nearly degenerate d orbitals Fe's Mössbauer splittings were mostly 1.6 to 3 times too large."}, "notes": ["The gradients are for atoms at rest. Vzz is the tensor's principal value of largest size. A coupling is the size of eQVzz/h, for the isotope's tabulated quadrupole moment Q (Stone, IAEA, INDC(NDS)-0833, 2021).", "The gradients are those of the magnetic state, whose order, uneven filling of the orbitals or slight distortion can give a site a gradient or an asymmetry that the structure's symmetry forbids. Where it makes a site's atoms differ, the largest is given. An NQR line leaves out the hyperfine field of that order, which would split it."], "caution": "Some of these results are doubtful; see the notes after them.", "structure": {"origin_choice": 2, "cell": {"a": 4.029, "c": 8.427}, "sites": [["La", "2c", 0.25, 0.25, 0.3096], ["Ru", "2a", 0.75, 0.25, 0], ["P", "2c", 0.25, 0.25, 0.859], ["F", "2b", 0.75, 0.25, 0.5]], "relaxed_in": "r²SCAN", "starting_structure": "a calculated one from the Alexandria database"}, "values": {"sites": {"La": {"Vzz_1e21_V_per_m2": -4.11, "asymmetry": 0.0, "Vzz_axis": "along c", "isotope": "139La", "quadrupole_coupling_size_MHz": 20.5, "highest_NQR_line_MHz": 4.38}, "Ru": {"Vzz_1e21_V_per_m2": 2.69, "asymmetry": 0.0, "isotope": "101Ru", "quadrupole_coupling_size_MHz": 30.0, "highest_NQR_line_MHz": 8.99}, "P": {"Vzz_1e21_V_per_m2": -1.95, "asymmetry": 0.0}, "F": {"Vzz_1e21_V_per_m2": 1.37, "asymmetry": 0.0}}}, "ground_state": {"method": "r²SCAN", "program": "dft", "energy_above_hull_meV_per_atom": 0, "magnetic_order": "ferromagnetic", "kind_of_order_is_decided_in_this_method": false}, "notes_on_the_results": {"notes": ["At Ru, P and F, a coarser mesh of k-points may change the gradient by up to a quarter, or by 0.04 × 10²¹ V/m² where it is small.", "The remaining notes are on the crystal's structure and ground state.", "The magnetic order is undecided, since the lowest states are too close to rank with confidence. DFT often gives a metal weak moments that the real one lacks, so this one's may not be real."]}, "run_times": {"this_property": ["r²SCAN single point with electric field gradients, 2 runs (8 atoms, spin-polarised): 32 s (1,280 k-points) and 44 s (2,800 k-points) on 16 vCPUs (AMD EPYC)."]}}